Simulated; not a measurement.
{"formula": "EuMnO3", "space_group": "Pnma", "property": "the elastic constants, and the bulk, shear and Young's moduli", "method": {"name": "small strains, starting from the crystal as relaxed in vdW-DF2", "program": "VASP 6.6.1", "run_in": "vdW-DF2", "as_run": ["VASP strained the relaxed crystal, in vdW-DF2."], "in_general": "The cell is strained slightly along each independent direction, its atoms are relaxed, and the elastic constants are read from the stresses, in the ground state's own method and magnetic order. The moduli are Hill's means for a dense polycrystal at 0 K. They say how a perfect crystal gives at first, and nothing of when it yields or breaks. Our DFT code, VASP or ABINIT gives the forces and stresses, and our own scripts fit the constants to them. Outside our DFT code they also relax the atoms, and they correct VASP's stress for its cutoff.", "caveats": ["The ground state's runs didn't search the filling of the open d or f shell, so a state of lower energy, perhaps with a gap, may have been missed."]}, "notes": ["VASP strained the relaxed crystal, in vdW-DF2."], "structure": {"cell": {"a": 5.577, "b": 7.839, "c": 5.531}, "sites": [["Eu", "4c", 0.0377, 0.25, 0.4942], ["Mn", "4a", 0, 0, 0], ["O", "4c", 0.4869, 0.25, 0.5677], ["O", "8d", 0.2123, 0.5354, 0.7123]], "relaxed_in": "vdW-DF2", "starting_structure": "a measured one from the Crystallography Open Database"}, "values": {"bulk_modulus_in_GPa": null, "shear_modulus_in_GPa": null, "Young's_modulus_in_GPa": null}, "notes_on_the_results": {"notes": ["Stiffness: no result. A strained cell's calculation didn't finish."]}, "run_times": {"this_calculation": ["The learned potential PET-OMat, finite-difference Hessian to precondition DFT's relaxation (20 atoms): 10 s on 4 vCPUs (Intel Xeon).", "VASP, vdW-DF2 relaxation in a fixed cell for the elastic constants, unfinished (20 atoms, 968 k-points, spin-polarised): 5.0 h on 32 vCPUs (AMD EPYC).", "Together these used 160 vCPU-hours."]}}